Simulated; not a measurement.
{"formula": "Ga4SnO7", "space_group": "Pmn2_1", "property": "point defect", "of": {"defect": "interstitial H"}, "method": {"name": "r²SCAN supercell at one k-point, searched from several starting structures in PBEsol, corrected for its size, and set against HSE06's band edges", "program": "VASP 6.6.1, with our DFT code for the band edges and the permittivity, and pydefect 0.10.1 for the correction", "known_error": "Hydrogen's levels were 0.07 eV from measured ones on average in eight semiconductors, though in wide gaps it came out deep where a shallow state is also seen; formation energies were 0.5 eV off for Schottky and Frenkel pairs, nearly all in halides, and a like calculation of neutral oxygen vacancies was 0.8 eV off."}, "notes": ["Charges from +1 to −1 were calculated, in a supercell of 96 atoms whose images lie 10.7 Å apart. There, at one mean-value k-point, away from Γ, VASP relaxed twelve defect structures with PBEsol, and then, with r²SCAN, the best at each charge that the defect held. A relaxation stops, often at its first step in the second functional, once it is predicted to gain under 4 meV more in the first or 8 meV in the second, and that gain is counted. One that runs out of steps may have up to 50 meV left. The size correction (after Kumagai and Oba) uses a static permittivity of 6.7 to 10.3 by axis.", "Only its likeliest places were calculated, so a lower one may have been missed. Only the nearest neighbours are listed, so longer bonds may be left out. HSE06 often makes so wide a gap too narrow, by a few tenths of an eV or, in the widest, by over 2 eV, so levels may lie further from one edge or both than is given, and one just inside the true gap may be missed. The edges' error also passes into the formation energies of charged states, and of those with a shallow or localised carrier.", "The remaining notes are on the crystal's structure and ground state.", "The gap in r²SCAN is typically 20 to 30% too narrow, by our tests."], "caution": "Some of these results are doubtful; see the notes after them.", "structure": {"cell": {"a": 12.953, "b": 5.329, "c": 5.065}, "sites": [["Ga", "4b", 0.1195, 0.1704, 0], ["Ga", "4b", 0.2441, 0.681, 0.0185], ["Sn", "2a", 0, 0.6689, 0.3467], ["O", "2a", 0, 0.329, 0.1061], ["O", "4b", 0.1188, 0.8344, 0.0965], ["O", "4b", 0.1425, 0.1784, 0.651], ["O", "4b", 0.2253, 0.3591, 0.1608]], "relaxed_in": "r²SCAN", "starting_structure": "a calculated one from the Alexandria database"}, "values": {"host_band_gap_eV": 3.9, "stable_charges": [1, -1], "transition_levels": [{"charges": "+1/-1", "above_valence_band_eV": 3.05, "below_conduction_band_eV": 0.85}], "formation_energy_with_fermi_level_at_valence_band_top_eV": {"+1": -1.5, "-1": 4.6}, "formation_energy_with_fermi_level_in_mid_gap_eV": 0.45, "growth_for_these_energies": {"favours_the_defect": "most", "chemical_potentials_from_elements_at_0_K_eV": {"H": -0.71}, "in_equilibrium_with": ["H₂ gas at 1000 K and 1 bar"]}}, "ground_state": {"method": "r²SCAN", "program": "our DFT code", "energy_above_hull_meV_per_atom": 95, "magnetic_order": "none"}, "notes_on_the_results": {"notes": ["Aligned by the mean electrostatic potential, HSE06's valence-band top lies 0.45 eV below r²SCAN's, and its conduction-band bottom 0.35 eV above r²SCAN's, whose gap is 3.09 eV with the supercell's settings. These values leave out spin–orbit coupling, which hardly changes the ground state's gap. Unless it is said below, a deep level stays put while those edges move, so its depth changes by that edge's shift.", "The level (+1/−1) takes more than one electron at once (negative U), and there the charge 0 lies 0.21 eV higher with its electron self-trapped (and its self-interaction taken out).", "At a charge of +1, it has 1 O at 0.95 Å. At a charge of −1, it has 1 Ga at 1.68 Å and 1 Sn at 2.18 Å, and one O atom has moved 1.1 Å away from it.", "The following capture's numbers are only for information, and aren't settled, since one of its two states is never stable. At a charge of 0 the defect can capture a hole from the valence-band top, which frees 3.26 eV. The atoms then move, by 4.5 amu^½ Å in mass-weighted distance, and give 1.63 eV to phonons, so the emission peaks at 1.63 eV. Of that relaxation, 0.27 eV is the correction for the cell's size, mostly for the ions' polarisation beyond it. The motion and its forces are only those within the cell. By the forces that set off that motion, the phonons' mean energy is 52 meV, and so the Huang–Rhys factor is 31. That makes the band 0.69 eV wide at half its height in the cold, and 0.79 eV at 300 K. The two states' parabolas cross 0.41 eV up, which is the classical barrier to capture without light. Any error in HSE06's gap passes into these energies. This capture is at the level (+1/0), 3.26 eV above the valence-band top and 0.64 eV below the conduction-band bottom. That isn't among the levels above, since the state at a charge of 0 misses being stable by 0.21 eV where it comes nearest. In that state the electron traps itself. 38% of its orbital is on one Ga, with 31% in all on three O nearby. The Ga's 4 bonds to O, of 1.83 to 1.89 Å, lengthen by between 0.09 and 0.17 Å. The Ga moves 0.29 Å relative to those neighbours.", "With the Fermi level at the valence-band top, the formation energy is 1.76 eV at a charge of 0. By these runs that charge is never stable.", "H₂ is taken as no richer than at 1000 K and 1 bar, and all else is at 0 K. Steam and hydrogen's other gaseous compounds are counted only as solids at 0 K, so in a crystal that hydrogen reduces easily the true formation energy is higher. With the Fermi level less than 1.50 eV above the valence-band top its energy is below zero, so it would form until it had pushed the Fermi level back."]}, "run_times": {"this_property": ["Our DFT code, r²SCAN single point (24 atoms, 36 k-points): 19 s on 4 vCPUs (AMD EPYC).", "Our DFT code, HSE06 single point with band energies (24 atoms, 18 k-points, bands at 1 k-point): 94 s on 16 vCPUs (AMD EPYC).", "Our DFT code, r²SCAN single point with band energies (24 atoms, 64 k-points, bands at 4 k-points): 26 s on 4 vCPUs (AMD EPYC).", "Our DFT code, r²SCAN DFPT Γ-point phonons, permittivity and Born charges with their ground state (24 atoms, 36 k-points, further k-points of its own for the field's response): 2.2 min on 16 vCPUs (AMD EPYC).", "pydefect, finite-size charge corrections, 17 runs: 2 to 6 s each on 4 vCPUs, summing to 46 s.", "Its runs, timed or not, include those on the perfect crystal, and any on an element, but not those behind its hull of competing phases."]}}